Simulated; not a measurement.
{"formula": "Pb3PuO6", "space_group": "R-3", "property": "electric field gradients and quadrupole couplings", "method": {"name": "r²SCAN+U (U = 1 eV on Pu)", "program": "dft", "known_error": "In our tests on 74 crystals, none a known magnet or with a U, 83 quadrupole couplings lay typically 10% from the measured ones, but small ones can be far off, and in four salts with nearly degenerate d orbitals Fe's Mössbauer splittings were mostly 1.6 to 3 times too large."}, "notes": ["The gradients are for atoms at rest. Vzz is the tensor's principal value of largest size. A coupling is the size of eQVzz/h, for the isotope's tabulated quadrupole moment Q (Stone, IAEA, INDC(NDS)-0833, 2021). A site's number counts its element's sites in the structure's order.", "Spin–orbit coupling is left out, which can move the gradients at and beside Pb and Pu. In our tests it moved some heavy elements' by next to nothing, and Bi's in Bi₂Se₃ by over half.", "We haven't compared a gradient at Pb with measurement, so the known error doesn't cover it.", "The gradients are those of the magnetic state, whose order, uneven filling of the orbitals or slight distortion can give a site a gradient or an asymmetry that the structure's symmetry forbids. Where it makes a site's atoms differ, the largest is given. An NQR line leaves out the hyperfine field of that order, which would split it.", "The remaining notes are on the crystal's structure and ground state.", "With spin–orbit coupling a gap in r²SCAN+U is usually too narrow, so it needn't be nearer the real one than the gap without.", "r²SCAN+U can choose the wrong magnetic order, or give one to a crystal that really has none."], "caution": "Some of these results are doubtful; see the notes after them.", "values": {"sites": {"Pb": {"Vzz_1e21_V_per_m2": -30.6, "asymmetry": 0.27}, "Pu1": {"Vzz_1e21_V_per_m2": null}, "Pu2": {"Vzz_1e21_V_per_m2": null}, "O1": {"Vzz_1e21_V_per_m2": -3.31, "asymmetry": 0.49, "Vzz_axis": "at 82° to its shortest bond (to Pu)", "isotope": "17O", "quadrupole_coupling_size_MHz": 2.05, "highest_NQR_line_MHz": 0.589}, "O2": {"Vzz_1e21_V_per_m2": 4.51, "asymmetry": 0.34, "Vzz_axis": "at 13° to its shortest bond (to Pu)", "isotope": "17O", "quadrupole_coupling_size_MHz": 2.79, "highest_NQR_line_MHz": 0.819}}}, "structure": {"cell": {"a": 10.035, "c": 11.851}, "sites": [["Pb", "18f", 0.0125, 0.251, 0.2415], ["Pu", "3a", 0, 0, 0], ["Pu", "3b", 0, 0, 0.5], ["O", "18f", 0.0631, 0.193, 0.8904], ["O", "18f", -0.0995, 0.0901, 0.402]], "relaxed_in": "r²SCAN+U (U = 1 eV on Pu)", "starting_structure": "a calculated one from the Alexandria database"}, "ground_state": {"method": "r²SCAN+U", "program": "dft", "energy_above_hull_meV_per_atom": 115, "magnetic_order": "ferromagnetic", "kind_of_order_is_decided_in_this_method": false}, "notes_on_the_results": {"notes": ["In 10²¹ V/m², Vzz comes out as −16.5 (asymmetry 0.00) at Pu1 and −3.6 (asymmetry 0.00) at Pu2. That isn't given as a value, since the f shell may be partly filled, and this calculation can't be relied on for which of its orbitals are filled.", "By Löwdin's projections, O1's p orbital along the axis of Vzz holds 1.71 electrons, and the two across it 1.59 each on average; O2's p orbital along the axis of Vzz holds 1.49 electrons, and the two across it 1.63 each on average. These counts move charge from anions to cations, so they compare only between sites with like neighbours, and to about 0.03 electron. In our tests an imbalance of under 0.2 electron followed the gradient poorly.", "The remaining notes are on the crystal's structure and ground state.", "The crystal's relaxation moved far from the starting structure.", "The ground state's moments on plutonium are the spins alone, without the orbital moments that spin–orbit coupling brings. The real moments on plutonium, and their order, may be quite different, or they may vanish.", "The magnetic order is undecided, since the lowest states are too close to rank with confidence.", "The electrons with a U may settle in several states, and this is the lowest that a search found in this cell."]}, "run_times": {"this_property": ["r²SCAN+U single point with electric field gradients (20 atoms, 112 k-points, spin-polarised): 36 s on 16 vCPUs (Intel Xeon).", "r²SCAN+U single point (20 atoms, 112 k-points, spin-polarised): 23 s on 16 vCPUs (AMD EPYC).", "Together these used 16 vCPU-minutes."]}}